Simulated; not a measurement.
{"formula": "Ni2InSnO6", "space_group": "R3", "property": "magnetic ground state among collinear orders", "method": {"name": "r²SCAN+U (U = 2.4 eV on Ni)", "program": "dft", "known_error": "On oxides and halides with a U in our tests, it told rightly whether a magnet has a net moment or is an antiferromagnet in 158 of 184, missed measured ordered moments by 0.3 μB on average, and gave an order to 10 of 11 that really have none. Its competing phases and elements may have used any of our builds. Put on one zero, their energies agreed within 0.13 meV per atom in nine of ten, but about one magnetic run in fifty ended in another state."}, "notes": ["The moments are spins alone, and a site's is that within a sphere whose radius is about 0.4 of its atom's shortest bond.", "A label such as Ni1 counts that element's sites, in the structure's order.", "The values with spin–orbit coupling rest on a further run, with no atom moved and the spins started along c. All the others leave it out.", "The polarisation is averaged over about 0.1 eV."], "caution": "Some of these results are doubtful; see the notes after them.", "values": {"magnetic_order": "ferromagnetic", "kind_of_order_is_decided_in_this_method": false, "net_moment_μB_per_formula_unit": 3.0, "magnetisation_T": 0.32, "site_moments_μB": {"Ni1": 1.43, "Ni2": 1.5}, "spin_polarisation_at_fermi_level_percent": 100, "whole_band_gap_of_the_insulating_spin_eV": 3.07, "with_spin_orbit": {"sizes_of_spin_moments_μB": {"Ni": 1.46}, "net_spin_moment_μB_per_formula_unit": 3.0}, "without_it_on_the_same_k_points": {"sizes_of_spin_moments_μB": {"Ni": 1.46}, "net_spin_moment_μB_per_formula_unit": 3.0}, "list_of_orders": [{"order": "parallel spins", "energy_meV_per_magnetic_atom": 0}, {"order": "spins opposed in 1/6 of the Ni1–Ni2 pairs at 3.77 Å and 1/6 at 3.83 Å", "energy_meV_per_magnetic_atom": 21}, {"order": "spins opposed in 1/3 of the Ni1–Ni2 pairs at 3.77 Å and 1/3 at 3.83 Å", "energy_meV_per_magnetic_atom": 47}, {"order": "spins opposed in 2/3 of the Ni1–Ni2 pairs at 3.77 Å and 1/3 at 3.83 Å", "energy_meV_per_magnetic_atom": 64}, {"order": "spins opposed in none of the Ni1–Ni2 pairs at 3.77 Å and all at 3.83 Å", "energy_meV_per_magnetic_atom": 96}]}, "structure": {"cell": {"a": 5.208, "c": 13.928}, "sites": [["Ni", "3a", 0, 0, 0], ["Ni", "3a", 0, 0, 0.4967], ["In", "3a", 0, 0, 0.2083], ["Sn", "3a", 0, 0, 0.7015], ["O", "9b", 0.0148, 0.3119, 0.0931], ["O", "9b", 0.0238, 0.6353, 0.263]], "relaxed_in": "r²SCAN+U (U = 2.4 eV on Ni)", "starting_structure": "a calculated one from the Alexandria database"}, "ground_state": {"method": "r²SCAN+U", "program": "dft", "energy_above_hull_meV_per_atom": 54}, "notes_on_the_results": {"notes": ["By their coarse meshes of k-points, the list's energies can be several meV off.", "The magnetic order is undecided, since the lowest states are too close to rank with confidence. One of them has opposed spins and no net moment, and the values are for another. The pairs that O bridges at over 140° are Ni–O–Ni at 3.83 Å (141°).", "This is the lowest state found from ten collinear starts. The list's distances and energies, per Ni, are from rougher runs with fewer k-points, on the structure relaxed from parallel spins. With the two compared states relaxed and with the full k-points, the best other state (spins opposed in 1/3 of the pairs at 3.77 Å and 1/3 at 3.83 Å) lies 2.3 meV per Ni higher. The gap depends on the order: in r²SCAN+U and on the same k-points, another state, with opposed spins and no net moment, has a gap of 0.50 eV. The list leaves out further states, from +67 up.", "The best other state, which lay at +47 meV per Ni in the rougher runs, has relaxed into a structure that differs from the ground state's by a strain of up to 2.5% and shifts of up to 0.07 Å. A start with parallel spins that is relaxed from there reaches no clearly lower form.", "The Ni ions lie on a symmetry axis and, by a rough count from the net moment, may have their d level partly filled, and no run started from a Jahn–Teller distortion that alternates from ion to ion. So r²SCAN+U could have missed a gap that needs such a distortion, or an order of the orbitals or charges.", "The electrons with a U may settle in several states, and this is the lowest that a search found in this cell.", "It is a half-metal, with its gap in the minority spin.", "The crystal comes out as a metal with its U, which suits insulators: a U favours moments, and an order of charges or orbitals that would open a gap can be missed."]}}